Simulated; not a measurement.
{"formula": "Sc4GaAl3", "space_group": "R-3m", "property": "electric field gradients and quadrupole couplings", "method": {"name": "r²SCAN", "program": "dft", "known_error": "In our tests on 74 crystals, 83 quadrupole couplings of various elements lay typically 10% from the measured ones, and within 25% four times in five, though small ones can be far off."}, "notes": ["The gradients are for atoms at rest. Vzz is the tensor's principal value of largest size. A coupling is the size of eQVzz/h, for the isotope's tabulated quadrupole moment Q (Stone, IAEA, INDC(NDS)-0833, 2021). A site's number counts its element's sites in the structure's order."], "caution": "Some of these results are doubtful; see the notes after them.", "values": {"sites": {"Sc1": {"Vzz_1e21_V_per_m2": -0.17, "asymmetry": 0.0, "isotope": "45Sc", "quadrupole_coupling_size_MHz": 0.929, "highest_NQR_line_MHz": 0.199}, "Sc2": {"Vzz_1e21_V_per_m2": 0.09, "asymmetry": 0.0, "isotope": "45Sc", "quadrupole_coupling_size_MHz": 0.502, "highest_NQR_line_MHz": 0.108}, "Ga": {"Vzz_1e21_V_per_m2": -0.23, "asymmetry": 0.0, "isotope": "69Ga", "quadrupole_coupling_size_MHz": 0.944, "highest_NQR_line_MHz": 0.472}, "Al1": {"Vzz_1e21_V_per_m2": 0.03}, "Al2": {"Vzz_1e21_V_per_m2": -0.01}}}, "structure": {"cell": {"a": 4.757, "c": 23.302}, "sites": [["Sc", "6c", 0, 0, 0.1232], ["Sc", "6c", 0, 0, 0.3733], ["Ga", "3a", 0, 0, 0], ["Al", "3b", 0, 0, 0.5], ["Al", "6c", 0, 0, 0.2476]], "relaxed_in": "r²SCAN", "starting_structure": "a calculated one from the Alexandria database"}, "ground_state": {"method": "r²SCAN", "program": "dft", "energy_above_hull_meV_per_atom": 34, "magnetic_order": "none"}, "notes_on_the_results": {"notes": ["By Löwdin's projections, Al1's p orbital along the axis of Vzz holds 0.83 electrons, and the two across it 0.82 each on average; Al2's p orbital along the axis of Vzz holds 0.82 electrons, and the two across it 0.82 each on average. These counts move charge from anions to cations, so they compare only between sites with like neighbours, and to about 0.03 electron. In our tests an imbalance of under 0.2 electron followed the gradient poorly.", "At Sc1, Sc2 and Ga, a coarser mesh of k-points may change the gradient by up to a quarter, or by 0.04 × 10²¹ V/m² where it is small.", "At Al1 the asymmetry comes out as 0.00, with Vzz along c (towards a neighbouring Sc), and 27Al's coupling and highest NQR line as 0.117 and 0.035 MHz. Only Vzz is given as a value, and it shows only that the gradient is near zero, since in a metal so small a one may be mostly the k-mesh's noise.", "At Al2 the asymmetry comes out as 0.00, with Vzz along c (towards a neighbouring Sc), and 27Al's coupling and highest NQR line as 0.037 and 0.011 MHz. Only Vzz is given as a value, and it shows only that the gradient is near zero, since in a metal so small a one may be mostly the k-mesh's noise."]}, "run_times": {"this_property": ["r²SCAN single point with electric field gradients, 2 runs (8 atoms): 6 s (1,323 k-points) and 10 s (2,916 k-points) on 16 vCPUs (AMD EPYC).", "r²SCAN single point (8 atoms, 784 k-points): 19 s on 4 vCPUs (AMD EPYC).", "Together these used 5.5 vCPU-minutes."]}}